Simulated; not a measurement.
{"formula": "HfVB4", "space_group": "P6/mmm", "property": "Bader charges", "method": {"name": "r²SCAN, with Bader's analysis of the density", "program": "our DFT code", "known_error": "In our tests on over 100 crystals, our DFT code's and VASP's mean charges of an element differed by 0.01 e in the median, and by about 0.3 e at most, in perchlorates, where our DFT code's match a calculation with all the electrons."}, "notes": ["A Bader charge is not an oxidation state: in a salt it's usually smaller, and in an alloy it also counts how the atoms share the space.", "Our own script averages the atoms' charges, and gives any maximum of the density on a bond between two like atoms of a non-metal or metalloid to those atoms.", "Electrons between the atoms, as in an electride, count as an atom's unless the density has a maximum there.", "The values leave out spin–orbit coupling."], "caution": "The crystal's structure or ground state is in some doubt; see the notes after the results.", "values": {"mean_charges_e": {"Hf": 1.65, "V": 1.33, "B": -0.74}, "mean_basin_volumes_Å3": {"Hf": 11.2, "V": 8.2, "B": 8.4}}, "structure": {"cell": {"a": 3.065, "c": 6.5}, "sites": [["Hf", "1a", 0, 0, 0], ["V", "1b", 0, 0, 0.5], ["B", "4h", "1/3", "2/3", 0.2692]], "relaxed_in": "r²SCAN", "starting_structure": "a calculated one, made by putting other elements into a structure from the Materials Project or the Crystallography Open Database and relaxing it with the learned potential PET-OMat"}, "ground_state": {"method": "r²SCAN", "program": "our DFT code", "energy_above_hull_meV_per_atom": 41, "magnetic_order": "none"}, "notes_on_the_results": {"notes": ["The remaining notes are on the crystal's structure and ground state.", "Learned potentials relaxed some other structures of this formula and put them higher, and DFT didn't calculate them, so one may still be lower."]}, "run_times": {"this_property": ["Our DFT code, r²SCAN single point with Bader charges (6 atoms, 2,048 k-points): 11 s on 4 vCPUs (AMD EPYC)."]}}